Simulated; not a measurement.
{"formula": "SiO2", "space_group": "Cmc2_1", "property": "electronic permittivity and Born charges", "method": {"name": "HSE06 perturbation theory, with the ions held, on the structure from r²SCAN", "program": "dft", "known_error": "In our tests of HSE06 on 19 crystals without moments, the electronic permittivity was typically 2% from the measured one, and at worst 35% too low."}, "notes": ["The indices and the reflectance, at normal incidence, hold well below the gap and above the vibrations, and the polarisability is by Clausius and Mossotti's relation. A single permittivity is a mean over directions, and the single index and the reflectance follow from the mean electronic permittivity. The principal indices are listed lowest first, and the birefringence is their spread.", "Tensors have x along a and y in the plane of a and b, and a Born tensor is that of the atom at its site's listed position, with a row for each direction of the field. An element's sites are numbered in the structure's order.", "The structure's stability wasn't tested in HSE06.", "The remaining notes are on the crystal's structure and ground state.", "The gap in r²SCAN is typically 20 to 30% too narrow, by our tests."], "caution": "The crystal's structure or ground state is in some doubt; see the notes after the results.", "structure": {"cell": {"a": 14.031, "b": 17.374, "c": 5.054}, "sites": [["Si", "4a", 0, 0.1218, 0], ["Si", "4a", 0, 0.2262, 0.5], ["Si", "8b", 0.2043, 0.0487, 0.0664], ["Si", "8b", 0.2061, 0.2887, 0.5673], ["O", "4a", 0, 0.1535, 0.6996], ["O", "4a", 0, 0.1945, 0.1996], ["O", "8b", 0.0925, 0.279, 0.5477], ["O", "8b", 0.0924, 0.0692, 0.0478], ["O", "8b", 0.2288, 0.0193, 0.3607], ["O", "8b", 0.2322, 0.3767, 0.4992], ["O", "8b", 0.2414, 0.2688, 0.8633]], "relaxed_in": "r²SCAN", "starting_structure": "a calculated one from the Materials Project"}, "values": {"electronic_permittivity": 1.95, "refractive_index": 1.4, "principal_refractive_indices": [1.39, 1.394, 1.405], "birefringence": 0.014, "reflectance_below_the_gap": 0.027, "electronic_polarisability_Å3_per_formula_unit": 2.95, "electronic_permittivity_tensor": [[1.93, 0, 0], [0, 1.94, 0], [0, 0, 1.97]], "born_charges_e": [{"site": "Si1", "mean": 3.2, "tensor": [[3.23, 0, 0], [0, 2.98, -0.24], [0, 0.19, 3.38]]}, {"site": "Si2", "mean": 3.35, "tensor": [[3.78, 0, 0], [0, 2.87, 0.24], [0, -0.18, 3.4]]}, {"site": "Si3", "mean": 3.3, "tensor": [[2.91, 0.31, -0.05], [-0.01, 3.64, -0.3], [0.04, 0.23, 3.35]]}, {"site": "Si4", "mean": 3.31, "tensor": [[3.36, 0.64, 0.07], [0.6, 3.18, -0.2], [-0.02, 0.26, 3.37]]}, {"site": "O1", "mean": -1.64, "tensor": [[-1.08, 0, 0], [0, -1.51, 0.76], [0, 0.85, -2.34]]}, {"site": "O2", "mean": -1.64, "tensor": [[-1.12, 0, 0], [0, -1.47, -0.75], [0, -0.86, -2.33]]}, {"site": "O3", "mean": -1.68, "tensor": [[-2.79, -0.73, -0.19], [-0.77, -1.21, -0.09], [-0.12, -0.06, -1.05]]}, {"site": "O4", "mean": -1.6, "tensor": [[-2.34, 0.59, -0.15], [0.67, -1.39, 0.12], [-0.13, 0.02, -1.08]]}, {"site": "O5", "mean": -1.64, "tensor": [[-0.92, -0.05, -0.01], [-0.06, -1.72, 0.85], [-0.02, 0.79, -2.27]]}, {"site": "O6", "mean": -1.67, "tensor": [[-1.34, -0.96, -0.02], [-0.77, -2.63, 0.01], [-0.01, 0.01, -1.05]]}, {"site": "O7", "mean": -1.64, "tensor": [[-1.28, 0.05, -0.47], [0.07, -1.31, 0.52], [-0.58, 0.66, -2.32]]}]}, "measured": ["Measured on SiO2 (α-quartz, P3121): electronic permittivity 2.4.", "Measured on SiO2 (amorphous): electronic permittivity 2.25.", "Measured on SiO2 (amorphous): electronic permittivity 2.13.", "Measured on SiO2 (quartz, P3121): refractive index 1.55 (visible range).", "Measured on SiO2 (quartz, P3121): refractive index 1.553 (at 589.3 nm, 293 K).", "Measured on SiO2 (quartz (amethyst), P3121): size of the birefringence 0.009 (single crystal).", "Measured on SiO2 (quartz, P3121): size of the birefringence 0.009 (approximate value)."], "ground_state": {"method": "r²SCAN", "program": "dft", "energy_above_hull_meV_per_atom": 13, "magnetic_order": "none"}, "notes_on_the_results": {"notes": ["The remaining notes are on the crystal's structure and ground state.", "The crystal lies 13 meV per atom above another structure of this formula, a measured one (COD 9005017) in space group P3_221."]}, "run_times": {"this_property": ["HSE06 single point (36 atoms, 4 k-points): 21 s on 16 vCPUs (AMD EPYC).", "HSE06 DFPT permittivity and Born charges with their ground state (36 atoms, 4 k-points, further k-points of its own for the field's response): 68 s on 16 vCPUs (AMD EPYC).", "Together these used 24 vCPU-minutes."]}}